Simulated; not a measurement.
{"series": "A free film of Hf0.5Zr0.5O2 with faces that come from the fluorite cube's {110}, 7 layers of cations thick, at its crystal's own lattice, bare", "what_changes": "the phase and its face", "about": "These values are gathered from the members' own records, and the series may have further members that aren't given here. A pair of members is compared in the methods that have both. The methods disagree on it if two put it in opposite orders, each by more than any stated margin, and it's otherwise too close to tell if one is within that margin. Signs are counted likewise. A percentage is null where the mean size is within the margin. Agreement between methods doesn't show that they're right.", "quantities": [{"quantity": "the mean surface energy of its two faces, in J/m²", "methods_and_checks": ["Single points, in VASP unless another code is named, on r²SCAN+rVV10 structures that the learned potential PET-MAD searched, at 0 K with static nuclei. One-shot HSE06 is HSE06's energy and levels on r²SCAN+rVV10's orbitals, without self-consistency. r²SCAN+rVV10's bare surface energies, as means over Wulff shapes, against 17 measured on oxides, nearly all by calorimetry on powders: 28% off on average (our mark is 25%), and 7 are too large in size; the changes between them are 79% off (mark 50%), and 37 of 49 go the right way. This missed our marks. The measurements disagree too: monoclinic ZrO2 has 3.45 J/m² by its heat of solution (Radha et al., 2009), and 1.93 by that of adsorbing water (Drazin and Castro, 2015). r²SCAN+rVV10's shifts of the outer atoms, against 18 from diffraction on TiO2, Al2O3, MgO and ZnO: 64% off on average (our mark is 40%), and 12 are too large in size; 16 of 18 have the right sign. This missed our marks. A search with twice the effort, from another seed, found a lower form, by over 0.02 J/m², in 0 of 40 bare films that keep their phase. The largest gain was 0.00 J/m², or 0% of their mean surface energy. The records give the forms so found, but a film with no such start may have missed as much."], "members": [{"member": "antipolar orthorhombic (Pbca), (011)", "note": "It was cut through a plane of cations, which left at least one face grooved or stepped, with its outer plane only partly filled. Its layers here are equal groups of cations in order of their heights as cut, and one may span two planes.", "r²SCAN+rVV10": 1.896, "r²SCAN": 1.622, "PBEsol": 1.521, "LDA": 1.78, "one-shot HSE06": 1.476}, {"member": "antipolar orthorhombic (Pbca), (201)", "r²SCAN+rVV10": 1.858, "r²SCAN": 1.613, "PBEsol": 1.511, "LDA": 1.755, "one-shot HSE06": 1.505}, {"member": "antipolar orthorhombic (Pbca), (210)", "note": "Its cut leaves two unlike faces.", "r²SCAN+rVV10": 2.032, "r²SCAN": 1.781, "PBEsol": 1.67, "LDA": 1.897, "one-shot HSE06": 1.649}, {"member": "monoclinic (P2₁/c), (-101)", "r²SCAN+rVV10": 1.729, "r²SCAN": 1.536, "PBEsol": 1.401, "LDA": 1.569, "one-shot HSE06": 1.421, "HSE06": 1.418}, {"member": "monoclinic (P2₁/c), (011)", "note": "Its cut leaves two unlike faces.", "r²SCAN+rVV10": 2.034, "r²SCAN": 1.8, "PBEsol": 1.7, "LDA": 1.936, "one-shot HSE06": 1.681, "HSE06": 1.677, "PBEsol in Quantum ESPRESSO": 1.702}, {"member": "monoclinic (P2₁/c), (101)", "r²SCAN+rVV10": 2.02, "r²SCAN": 1.777, "PBEsol": 1.684, "LDA": 1.935, "one-shot HSE06": 1.636, "HSE06": 1.633}, {"member": "monoclinic (P2₁/c), (110)", "note": "Its cut leaves two unlike faces.", "r²SCAN+rVV10": 1.972, "r²SCAN": 1.739, "PBEsol": 1.637, "LDA": 1.867, "one-shot HSE06": 1.621, "HSE06": 1.617}, {"member": "non-polar orthorhombic (Pbcn), (011)", "r²SCAN+rVV10": 1.933, "r²SCAN": 1.724, "PBEsol": 1.574, "LDA": 1.761, "one-shot HSE06": 1.594, "HSE06": 1.59}, {"member": "non-polar orthorhombic (Pbcn), (101)", "r²SCAN+rVV10": 1.81, "r²SCAN": 1.611, "PBEsol": 1.488, "LDA": 1.691, "one-shot HSE06": 1.551, "HSE06": 1.545}, {"member": "polar orthorhombic (Pca2₁), (011)", "note": "A film that we count as having left this phase is 0.13 J/m² lower in r²SCAN+rVV10. Its faces have over 11 μC/cm² of uncancelled charge. Any faces with which it leaves its phase are passed over, so its faces needn't be those that it has at other thicknesses."}, {"member": "polar orthorhombic (Pca2₁), (101)", "note": "A film that we count as having left this phase is 0.03 J/m² lower in r²SCAN+rVV10. Its faces have over 11 μC/cm² of uncancelled charge."}, {"member": "polar orthorhombic (Pca2₁), (110)", "note": "Its cut leaves two unlike faces.", "r²SCAN+rVV10": 2.059, "r²SCAN": 1.812, "PBEsol": 1.695, "LDA": 1.923, "one-shot HSE06": 1.684, "HSE06": 1.68}, {"member": "tetragonal (P4₂/nmc), (100)", "note": "A film that we count as having left this phase is 0.14 J/m² lower in r²SCAN+rVV10. Any faces with which it leaves its phase are passed over, so its faces needn't be those that it has at other thicknesses. The lowest form with which it passes our marks differs from those of the like films of HfO2 and ZrO2.", "r²SCAN+rVV10": 1.924, "r²SCAN": 1.667, "PBEsol": 1.573, "LDA": 1.852, "one-shot HSE06": 1.558, "HSE06": 1.556}, {"member": "tetragonal (P4₂/nmc), (112)", "note": "A film that we count as having left this phase is 0.02 J/m² lower in r²SCAN+rVV10. It narrowly fails our marks itself, but is counted as keeping its phase, since it has a thicker film's faces.", "r²SCAN+rVV10": 1.92, "r²SCAN": 1.648, "PBEsol": 1.557, "LDA": 1.836, "one-shot HSE06": 1.5, "HSE06": 1.5}], "agreement": {"margin": 0.02, "all methods": {"on_each_member's_sign": {"agree": 12, "disagree": 0}, "on_each_pair's_order": {"agree": 47, "disagree": 6, "too_close_to_tell": 13}}, "r²SCAN against r²SCAN+rVV10": {"on_each_member's_sign": {"agree": 12, "disagree": 0}, "on_each_pair's_order": {"agree": 55, "disagree": 0, "too_close_to_tell": 11}, "mean_difference": -0.238, "mean_absolute_difference_as_percent_of_the_mean_size": 12.3, "mean_absolute_difference_in_changes_between_members_as_percent_of_their_mean_size": 26.3}, "PBEsol against r²SCAN+rVV10": {"on_each_member's_sign": {"agree": 12, "disagree": 0}, "on_each_pair's_order": {"agree": 57, "disagree": 0, "too_close_to_tell": 9}, "mean_difference": -0.348, "mean_absolute_difference_as_percent_of_the_mean_size": 18.0, "mean_absolute_difference_in_changes_between_members_as_percent_of_their_mean_size": 17.2}, "LDA against r²SCAN+rVV10": {"on_each_member's_sign": {"agree": 12, "disagree": 0}, "on_each_pair's_order": {"agree": 55, "disagree": 0, "too_close_to_tell": 11}, "mean_difference": -0.115, "mean_absolute_difference_as_percent_of_the_mean_size": 6.0, "mean_absolute_difference_in_changes_between_members_as_percent_of_their_mean_size": 31.2}, "one-shot HSE06 against r²SCAN+rVV10": {"on_each_member's_sign": {"agree": 12, "disagree": 0}, "on_each_pair's_order": {"agree": 52, "disagree": 4, "too_close_to_tell": 10}, "mean_difference": -0.359, "mean_absolute_difference_as_percent_of_the_mean_size": 18.6, "mean_absolute_difference_in_changes_between_members_as_percent_of_their_mean_size": 43.6}, "HSE06 against r²SCAN+rVV10": {"on_each_member's_sign": {"agree": 9, "disagree": 0}, "on_each_pair's_order": {"agree": 28, "disagree": 1, "too_close_to_tell": 7}, "mean_difference": -0.354, "mean_absolute_difference_as_percent_of_the_mean_size": 18.3, "mean_absolute_difference_in_changes_between_members_as_percent_of_their_mean_size": 41.7}}}, {"quantity": "the film's energy over the compound's usual crystal, in meV per cation", "methods_and_checks": ["Single points, in VASP unless another code is named, on r²SCAN+rVV10 structures that the learned potential PET-MAD searched, at 0 K with static nuclei. One-shot HSE06 is HSE06's energy and levels on r²SCAN+rVV10's orbitals, without self-consistency. r²SCAN+rVV10's bare surface energies, as means over Wulff shapes, against 17 measured on oxides, nearly all by calorimetry on powders: 28% off on average (our mark is 25%), and 7 are too large in size; the changes between them are 79% off (mark 50%), and 37 of 49 go the right way. This missed our marks. The measurements disagree too: monoclinic ZrO2 has 3.45 J/m² by its heat of solution (Radha et al., 2009), and 1.93 by that of adsorbing water (Drazin and Castro, 2015). r²SCAN+rVV10's shifts of the outer atoms, against 18 from diffraction on TiO2, Al2O3, MgO and ZnO: 64% off on average (our mark is 40%), and 12 are too large in size; 16 of 18 have the right sign. This missed our marks. A search with twice the effort, from another seed, found a lower form, by over 0.02 J/m², in 0 of 40 bare films that keep their phase. The largest gain was 0.00 J/m², or 0% of their mean surface energy. The records give the forms so found, but a film with no such start may have missed as much."], "members": [{"member": "antipolar orthorhombic (Pbca), (011)", "note": "It was cut through a plane of cations, which left at least one face grooved or stepped, with its outer plane only partly filled. Its layers here are equal groups of cations in order of their heights as cut, and one may span two planes.", "r²SCAN+rVV10": 639.0, "r²SCAN": 568.8, "PBEsol": 535.9, "LDA": 606.3, "one-shot HSE06": 535.2}, {"member": "antipolar orthorhombic (Pbca), (201)", "r²SCAN+rVV10": 639.7, "r²SCAN": 577.7, "PBEsol": 543.8, "LDA": 611.0, "one-shot HSE06": 555.6}, {"member": "antipolar orthorhombic (Pbca), (210)", "note": "Its cut leaves two unlike faces.", "r²SCAN+rVV10": 687.2, "r²SCAN": 624.0, "PBEsol": 587.7, "LDA": 648.1, "one-shot HSE06": 594.9}, {"member": "monoclinic (P2₁/c), (-101)", "r²SCAN+rVV10": 540.3, "r²SCAN": 479.7, "PBEsol": 437.8, "LDA": 490.2, "one-shot HSE06": 443.9, "HSE06": 443.1}, {"member": "monoclinic (P2₁/c), (011)", "note": "Its cut leaves two unlike faces.", "r²SCAN+rVV10": 681.7, "r²SCAN": 603.3, "PBEsol": 569.9, "LDA": 649.1, "one-shot HSE06": 563.3, "HSE06": 562.0}, {"member": "monoclinic (P2₁/c), (101)", "r²SCAN+rVV10": 741.4, "r²SCAN": 652.2, "PBEsol": 617.8, "LDA": 710.0, "one-shot HSE06": 600.4, "HSE06": 599.4}, {"member": "monoclinic (P2₁/c), (110)", "note": "Its cut leaves two unlike faces.", "r²SCAN+rVV10": 671.9, "r²SCAN": 592.5, "PBEsol": 557.7, "LDA": 636.2, "one-shot HSE06": 552.1, "HSE06": 550.9}, {"member": "non-polar orthorhombic (Pbcn), (011)", "r²SCAN+rVV10": 790.3, "r²SCAN": 694.7, "PBEsol": 682.3, "LDA": 794.2, "one-shot HSE06": 625.0, "HSE06": 625.6}, {"member": "non-polar orthorhombic (Pbcn), (101)", "r²SCAN+rVV10": 792.3, "r²SCAN": 695.2, "PBEsol": 689.2, "LDA": 811.5, "one-shot HSE06": 647.8, "HSE06": 647.8}, {"member": "polar orthorhombic (Pca2₁), (011)", "note": "A film that we count as having left this phase is 0.13 J/m² lower in r²SCAN+rVV10. Its faces have over 11 μC/cm² of uncancelled charge. Any faces with which it leaves its phase are passed over, so its faces needn't be those that it has at other thicknesses.", "r²SCAN+rVV10": 720.3, "r²SCAN": 652.2, "PBEsol": 616.3, "LDA": 680.2, "one-shot HSE06": 619.1, "HSE06": 617.4}, {"member": "polar orthorhombic (Pca2₁), (101)", "note": "A film that we count as having left this phase is 0.03 J/m² lower in r²SCAN+rVV10. Its faces have over 11 μC/cm² of uncancelled charge.", "r²SCAN+rVV10": 755.2, "r²SCAN": 687.7, "PBEsol": 649.2, "LDA": 711.3, "one-shot HSE06": 651.5, "HSE06": 649.5}, {"member": "polar orthorhombic (Pca2₁), (110)", "note": "Its cut leaves two unlike faces.", "r²SCAN+rVV10": 715.2, "r²SCAN": 650.2, "PBEsol": 612.3, "LDA": 675.0, "one-shot HSE06": 619.5, "HSE06": 618.5}, {"member": "tetragonal (P4₂/nmc), (100)", "note": "A film that we count as having left this phase is 0.14 J/m² lower in r²SCAN+rVV10. Any faces with which it leaves its phase are passed over, so its faces needn't be those that it has at other thicknesses. The lowest form with which it passes our marks differs from those of the like films of HfO2 and ZrO2.", "r²SCAN+rVV10": 730.7, "r²SCAN": 664.9, "PBEsol": 626.9, "LDA": 697.0, "one-shot HSE06": 640.9, "HSE06": 639.0}, {"member": "tetragonal (P4₂/nmc), (112)", "note": "A film that we count as having left this phase is 0.02 J/m² lower in r²SCAN+rVV10. It narrowly fails our marks itself, but is counted as keeping its phase, since it has a thicker film's faces.", "r²SCAN+rVV10": 722.7, "r²SCAN": 652.9, "PBEsol": 615.8, "LDA": 685.0, "one-shot HSE06": 616.2, "HSE06": 615.4}], "agreement": {"margin": 3.0, "all methods": {"on_each_member's_sign": {"agree": 14, "disagree": 0}, "on_each_pair's_order": {"agree": 76, "disagree": 9, "too_close_to_tell": 6}}, "r²SCAN against r²SCAN+rVV10": {"on_each_member's_sign": {"agree": 14, "disagree": 0}, "on_each_pair's_order": {"agree": 82, "disagree": 1, "too_close_to_tell": 8}, "mean_difference": -73.7, "mean_absolute_difference_as_percent_of_the_mean_size": 10.5, "mean_absolute_difference_in_changes_between_members_as_percent_of_their_mean_size": 18.3}, "PBEsol against r²SCAN+rVV10": {"on_each_member's_sign": {"agree": 14, "disagree": 0}, "on_each_pair's_order": {"agree": 85, "disagree": 1, "too_close_to_tell": 5}, "mean_difference": -106.0, "mean_absolute_difference_as_percent_of_the_mean_size": 15.1, "mean_absolute_difference_in_changes_between_members_as_percent_of_their_mean_size": 9.8}, "LDA against r²SCAN+rVV10": {"on_each_member's_sign": {"agree": 14, "disagree": 0}, "on_each_pair's_order": {"agree": 86, "disagree": 0, "too_close_to_tell": 5}, "mean_difference": -30.2, "mean_absolute_difference_as_percent_of_the_mean_size": 4.8, "mean_absolute_difference_in_changes_between_members_as_percent_of_their_mean_size": 24.0}, "one-shot HSE06 against r²SCAN+rVV10": {"on_each_member's_sign": {"agree": 14, "disagree": 0}, "on_each_pair's_order": {"agree": 78, "disagree": 9, "too_close_to_tell": 4}, "mean_difference": -112.0, "mean_absolute_difference_as_percent_of_the_mean_size": 15.9, "mean_absolute_difference_in_changes_between_members_as_percent_of_their_mean_size": 35.0}, "HSE06 against r²SCAN+rVV10": {"on_each_member's_sign": {"agree": 11, "disagree": 0}, "on_each_pair's_order": {"agree": 44, "disagree": 7, "too_close_to_tell": 4}, "mean_difference": -118.0, "mean_absolute_difference_as_percent_of_the_mean_size": 16.5, "mean_absolute_difference_in_changes_between_members_as_percent_of_their_mean_size": 36.7}}}, {"quantity": "the film's gap, in eV", "methods_and_checks": ["Single points, in VASP unless another code is named, on r²SCAN+rVV10 structures that the learned potential PET-MAD searched, at 0 K with static nuclei. One-shot HSE06 is HSE06's energy and levels on r²SCAN+rVV10's orbitals, without self-consistency. The crystals' ionisation energies in HSE06, one-shot or self-consistent, against 9 from photoemission on oxides and GaN: 7% off on average (our mark is 10%), and 3 are too large in size; the changes between them are 71% off (mark 50%), and 24 of 27 go the right way. This missed our marks. A search with twice the effort, from another seed, found a lower form, by over 0.02 J/m², in 0 of 40 bare films that keep their phase. The largest gain was 0.00 J/m², or 0% of their mean surface energy. The records give the forms so found, but a film with no such start may have missed as much. One-shot gaps are wider than self-consistent ones by 10% in TiO2, 32% in CeO2, and within 5% of them in our other compounds that had both."], "members": [{"member": "antipolar orthorhombic (Pbca), (011)", "note": "It was cut through a plane of cations, which left at least one face grooved or stepped, with its outer plane only partly filled. Its layers here are equal groups of cations in order of their heights as cut, and one may span two planes.", "r²SCAN+rVV10": 3.98, "one-shot HSE06": 5.19}, {"member": "antipolar orthorhombic (Pbca), (201)", "r²SCAN+rVV10": 4.16, "one-shot HSE06": 5.33}, {"member": "antipolar orthorhombic (Pbca), (210)", "note": "Its cut leaves two unlike faces.", "r²SCAN+rVV10": 3.55, "one-shot HSE06": 4.8}, {"member": "monoclinic (P2₁/c), (-101)", "r²SCAN+rVV10": 4.48, "one-shot HSE06": 5.7, "HSE06": 5.59}, {"member": "monoclinic (P2₁/c), (011)", "note": "Its cut leaves two unlike faces.", "r²SCAN+rVV10": 3.95, "one-shot HSE06": 5.14, "HSE06": 5.03}, {"member": "monoclinic (P2₁/c), (101)", "r²SCAN+rVV10": 4.49, "one-shot HSE06": 5.71, "HSE06": 5.56}, {"member": "monoclinic (P2₁/c), (110)", "note": "Its cut leaves two unlike faces.", "r²SCAN+rVV10": 3.82, "one-shot HSE06": 4.94, "HSE06": 4.8}, {"member": "non-polar orthorhombic (Pbcn), (011)", "r²SCAN+rVV10": 4.5, "one-shot HSE06": 5.73, "HSE06": 5.6}, {"member": "non-polar orthorhombic (Pbcn), (101)", "r²SCAN+rVV10": 4.32, "one-shot HSE06": 5.5, "HSE06": 5.36}, {"member": "polar orthorhombic (Pca2₁), (011)", "note": "A film that we count as having left this phase is 0.13 J/m² lower in r²SCAN+rVV10. Its faces have over 11 μC/cm² of uncancelled charge. Any faces with which it leaves its phase are passed over, so its faces needn't be those that it has at other thicknesses.", "r²SCAN+rVV10": 2.74, "one-shot HSE06": 3.86, "HSE06": 3.59}, {"member": "polar orthorhombic (Pca2₁), (101)", "note": "A film that we count as having left this phase is 0.03 J/m² lower in r²SCAN+rVV10. Its faces have over 11 μC/cm² of uncancelled charge.", "r²SCAN+rVV10": 2.93, "one-shot HSE06": 4.05, "HSE06": 3.79}, {"member": "polar orthorhombic (Pca2₁), (110)", "note": "Its cut leaves two unlike faces.", "r²SCAN+rVV10": 3.58, "one-shot HSE06": 4.79, "HSE06": 4.67}, {"member": "tetragonal (P4₂/nmc), (100)", "note": "A film that we count as having left this phase is 0.14 J/m² lower in r²SCAN+rVV10. Any faces with which it leaves its phase are passed over, so its faces needn't be those that it has at other thicknesses. The lowest form with which it passes our marks differs from those of the like films of HfO2 and ZrO2.", "r²SCAN+rVV10": 3.54, "one-shot HSE06": 4.75, "HSE06": 4.63}, {"member": "tetragonal (P4₂/nmc), (112)", "note": "A film that we count as having left this phase is 0.02 J/m² lower in r²SCAN+rVV10. It narrowly fails our marks itself, but is counted as keeping its phase, since it has a thicker film's faces.", "r²SCAN+rVV10": 4.05, "one-shot HSE06": 5.26, "HSE06": 5.14}], "agreement": {"margin": 0.05, "all methods": {"on_each_member's_sign": {"agree": 14, "disagree": 0}, "on_each_pair's_order": {"agree": 84, "disagree": 0, "too_close_to_tell": 7}}, "one-shot HSE06 against r²SCAN+rVV10": {"on_each_member's_sign": {"agree": 14, "disagree": 0}, "on_each_pair's_order": {"agree": 84, "disagree": 0, "too_close_to_tell": 7}, "mean_difference": 1.19, "mean_absolute_difference_as_percent_of_the_mean_size": 30.8, "mean_absolute_difference_in_changes_between_members_as_percent_of_their_mean_size": 7.6}, "HSE06 against r²SCAN+rVV10": {"on_each_member's_sign": {"agree": 11, "disagree": 0}, "on_each_pair's_order": {"agree": 51, "disagree": 0, "too_close_to_tell": 4}, "mean_difference": 1.03, "mean_absolute_difference_as_percent_of_the_mean_size": 26.8, "mean_absolute_difference_in_changes_between_members_as_percent_of_their_mean_size": 13.8}}}, {"quantity": "the crystal's ionisation energy through the film's faces, as their mean, in eV", "methods_and_checks": ["Single points, in VASP unless another code is named, on r²SCAN+rVV10 structures that the learned potential PET-MAD searched, at 0 K with static nuclei. One-shot HSE06 is HSE06's energy and levels on r²SCAN+rVV10's orbitals, without self-consistency. The crystals' ionisation energies in HSE06, one-shot or self-consistent, against 9 from photoemission on oxides and GaN: 7% off on average (our mark is 10%), and 3 are too large in size; the changes between them are 71% off (mark 50%), and 24 of 27 go the right way. This missed our marks. A search with twice the effort, from another seed, found a lower form, by over 0.02 J/m², in 0 of 40 bare films that keep their phase. The largest gain was 0.00 J/m², or 0% of their mean surface energy. The records give the forms so found, but a film with no such start may have missed as much. One-shot gaps are wider than self-consistent ones by 10% in TiO2, 32% in CeO2, and within 5% of them in our other compounds that had both."], "members": [{"member": "antipolar orthorhombic (Pbca), (011)", "note": "It was cut through a plane of cations, which left at least one face grooved or stepped, with its outer plane only partly filled. Its layers here are equal groups of cations in order of their heights as cut, and one may span two planes.", "r²SCAN+rVV10": 7.15, "one-shot HSE06": 7.9}, {"member": "antipolar orthorhombic (Pbca), (201)", "r²SCAN+rVV10": 6.43, "one-shot HSE06": 7.18}, {"member": "antipolar orthorhombic (Pbca), (210)", "note": "Its cut leaves two unlike faces.", "r²SCAN+rVV10": 6.39, "one-shot HSE06": 7.15}, {"member": "monoclinic (P2₁/c), (-101)", "r²SCAN+rVV10": 6.7, "one-shot HSE06": 7.44, "HSE06": 7.37}, {"member": "monoclinic (P2₁/c), (011)", "note": "Its cut leaves two unlike faces.", "r²SCAN+rVV10": 6.53, "one-shot HSE06": 7.26, "HSE06": 7.19}, {"member": "monoclinic (P2₁/c), (101)", "r²SCAN+rVV10": 6.29, "one-shot HSE06": 7.02, "HSE06": 6.94}, {"member": "monoclinic (P2₁/c), (110)", "note": "Its cut leaves two unlike faces.", "r²SCAN+rVV10": 6.21, "one-shot HSE06": 6.94, "HSE06": 6.87}, {"member": "non-polar orthorhombic (Pbcn), (011)", "r²SCAN+rVV10": 7.81, "one-shot HSE06": 8.57, "HSE06": 8.58}, {"member": "non-polar orthorhombic (Pbcn), (101)", "r²SCAN+rVV10": 7.07, "one-shot HSE06": 7.82, "HSE06": 7.8}, {"member": "polar orthorhombic (Pca2₁), (011)", "note": "A film that we count as having left this phase is 0.13 J/m² lower in r²SCAN+rVV10. Its faces have over 11 μC/cm² of uncancelled charge. Any faces with which it leaves its phase are passed over, so its faces needn't be those that it has at other thicknesses."}, {"member": "polar orthorhombic (Pca2₁), (101)", "note": "A film that we count as having left this phase is 0.03 J/m² lower in r²SCAN+rVV10. Its faces have over 11 μC/cm² of uncancelled charge."}, {"member": "polar orthorhombic (Pca2₁), (110)", "note": "Its cut leaves two unlike faces.", "r²SCAN+rVV10": 6.22, "one-shot HSE06": 6.97, "HSE06": 6.91}, {"member": "tetragonal (P4₂/nmc), (100)", "note": "A film that we count as having left this phase is 0.14 J/m² lower in r²SCAN+rVV10. Any faces with which it leaves its phase are passed over, so its faces needn't be those that it has at other thicknesses. The lowest form with which it passes our marks differs from those of the like films of HfO2 and ZrO2.", "r²SCAN+rVV10": 7.12, "one-shot HSE06": 7.83, "HSE06": 7.8}, {"member": "tetragonal (P4₂/nmc), (112)", "note": "A film that we count as having left this phase is 0.02 J/m² lower in r²SCAN+rVV10. It narrowly fails our marks itself, but is counted as keeping its phase, since it has a thicker film's faces.", "r²SCAN+rVV10": 7.17, "one-shot HSE06": 7.88, "HSE06": 7.87}], "agreement": {"margin": 0.05, "all methods": {"on_each_member's_sign": {"agree": 12, "disagree": 0}, "on_each_pair's_order": {"agree": 59, "disagree": 0, "too_close_to_tell": 7}}, "one-shot HSE06 against r²SCAN+rVV10": {"on_each_member's_sign": {"agree": 12, "disagree": 0}, "on_each_pair's_order": {"agree": 59, "disagree": 0, "too_close_to_tell": 7}, "mean_difference": 0.739, "mean_absolute_difference_as_percent_of_the_mean_size": 10.9, "mean_absolute_difference_in_changes_between_members_as_percent_of_their_mean_size": 3.5}, "HSE06 against r²SCAN+rVV10": {"on_each_member's_sign": {"agree": 9, "disagree": 0}, "on_each_pair's_order": {"agree": 32, "disagree": 0, "too_close_to_tell": 4}, "mean_difference": 0.69, "mean_absolute_difference_as_percent_of_the_mean_size": 10.2, "mean_absolute_difference_in_changes_between_members_as_percent_of_their_mean_size": 6.9}}}, {"quantity": "the mean surface stress, in N/m", "methods_and_checks": ["Single points, in VASP unless another code is named, on r²SCAN+rVV10 structures that the learned potential PET-MAD searched, at 0 K with static nuclei. One-shot HSE06 is HSE06's energy and levels on r²SCAN+rVV10's orbitals, without self-consistency. It hasn't been checked against measurements. A search with twice the effort, from another seed, found a lower form, by over 0.02 J/m², in 0 of 40 bare films that keep their phase. The largest gain was 0.00 J/m², or 0% of their mean surface energy. The records give the forms so found, but a film with no such start may have missed as much."], "members": [{"member": "antipolar orthorhombic (Pbca), (011)", "note": "It was cut through a plane of cations, which left at least one face grooved or stepped, with its outer plane only partly filled. Its layers here are equal groups of cations in order of their heights as cut, and one may span two planes.", "r²SCAN+rVV10": 1.63}, {"member": "antipolar orthorhombic (Pbca), (201)", "r²SCAN+rVV10": 3.27}, {"member": "antipolar orthorhombic (Pbca), (210)", "note": "Its cut leaves two unlike faces.", "r²SCAN+rVV10": 0.81}, {"member": "monoclinic (P2₁/c), (-101)", "r²SCAN+rVV10": -1.21}, {"member": "monoclinic (P2₁/c), (011)", "note": "Its cut leaves two unlike faces.", "r²SCAN+rVV10": 1.66}, {"member": "monoclinic (P2₁/c), (101)", "r²SCAN+rVV10": 0.8}, {"member": "monoclinic (P2₁/c), (110)", "note": "Its cut leaves two unlike faces.", "r²SCAN+rVV10": 1.84}, {"member": "non-polar orthorhombic (Pbcn), (011)", "r²SCAN+rVV10": -1.65}, {"member": "non-polar orthorhombic (Pbcn), (101)", "r²SCAN+rVV10": 4.3}, {"member": "polar orthorhombic (Pca2₁), (011)", "note": "A film that we count as having left this phase is 0.13 J/m² lower in r²SCAN+rVV10. Its faces have over 11 μC/cm² of uncancelled charge. Any faces with which it leaves its phase are passed over, so its faces needn't be those that it has at other thicknesses."}, {"member": "polar orthorhombic (Pca2₁), (101)", "note": "A film that we count as having left this phase is 0.03 J/m² lower in r²SCAN+rVV10. Its faces have over 11 μC/cm² of uncancelled charge."}, {"member": "polar orthorhombic (Pca2₁), (110)", "note": "Its cut leaves two unlike faces.", "r²SCAN+rVV10": 0.91}, {"member": "tetragonal (P4₂/nmc), (100)", "note": "A film that we count as having left this phase is 0.14 J/m² lower in r²SCAN+rVV10. Any faces with which it leaves its phase are passed over, so its faces needn't be those that it has at other thicknesses. The lowest form with which it passes our marks differs from those of the like films of HfO2 and ZrO2.", "r²SCAN+rVV10": 4.45}, {"member": "tetragonal (P4₂/nmc), (112)", "note": "A film that we count as having left this phase is 0.02 J/m² lower in r²SCAN+rVV10. It narrowly fails our marks itself, but is counted as keeping its phase, since it has a thicker film's faces.", "r²SCAN+rVV10": 0.16}]}, {"quantity": "the vacuum's level beside the polarisation's negative face, over that beside its positive one, in eV", "methods_and_checks": ["Single points, in VASP unless another code is named, on r²SCAN+rVV10 structures that the learned potential PET-MAD searched, at 0 K with static nuclei. One-shot HSE06 is HSE06's energy and levels on r²SCAN+rVV10's orbitals, without self-consistency. It hasn't been checked against measurements. A search with twice the effort, from another seed, found a lower form, by over 0.02 J/m², in 0 of 40 bare films that keep their phase. The largest gain was 0.00 J/m², or 0% of their mean surface energy. The records give the forms so found, but a film with no such start may have missed as much."], "members": [{"member": "polar orthorhombic (Pca2₁), (011)", "note": "A film that we count as having left this phase is 0.13 J/m² lower in r²SCAN+rVV10. Its faces have over 11 μC/cm² of uncancelled charge. Any faces with which it leaves its phase are passed over, so its faces needn't be those that it has at other thicknesses.", "r²SCAN+rVV10": 1.82, "r²SCAN": 1.82, "PBEsol": 1.66, "LDA": 1.66}, {"member": "polar orthorhombic (Pca2₁), (101)", "note": "A film that we count as having left this phase is 0.03 J/m² lower in r²SCAN+rVV10. Its faces have over 11 μC/cm² of uncancelled charge.", "r²SCAN+rVV10": 1.91, "r²SCAN": 1.92, "PBEsol": 1.77, "LDA": 1.76}], "agreement": {"margin": 0.05, "all methods": {"on_each_member's_sign": {"agree": 2, "disagree": 0}, "on_each_pair's_order": {"agree": 1, "disagree": 0}}, "r²SCAN against r²SCAN+rVV10": {"on_each_member's_sign": {"agree": 2, "disagree": 0}, "on_each_pair's_order": {"agree": 1, "disagree": 0}, "mean_difference": 0.005, "mean_absolute_difference_as_percent_of_the_mean_size": 0.3, "mean_absolute_difference_in_changes_between_members_as_percent_of_their_mean_size": 11.1}, "PBEsol against r²SCAN+rVV10": {"on_each_member's_sign": {"agree": 2, "disagree": 0}, "on_each_pair's_order": {"agree": 1, "disagree": 0}, "mean_difference": -0.15, "mean_absolute_difference_as_percent_of_the_mean_size": 8.0, "mean_absolute_difference_in_changes_between_members_as_percent_of_their_mean_size": 22.2}, "LDA against r²SCAN+rVV10": {"on_each_member's_sign": {"agree": 2, "disagree": 0}, "on_each_pair's_order": {"agree": 1, "disagree": 0}, "mean_difference": -0.155, "mean_absolute_difference_as_percent_of_the_mean_size": 8.3, "mean_absolute_difference_in_changes_between_members_as_percent_of_their_mean_size": 11.1}}}, {"quantity": "the polar shift in the film's middle, as a percentage of the crystal's", "methods_and_checks": ["Single points, in VASP unless another code is named, on r²SCAN+rVV10 structures that the learned potential PET-MAD searched, at 0 K with static nuclei. One-shot HSE06 is HSE06's energy and levels on r²SCAN+rVV10's orbitals, without self-consistency. It hasn't been checked against measurements. A search with twice the effort, from another seed, found a lower form, by over 0.02 J/m², in 0 of 40 bare films that keep their phase. The largest gain was 0.00 J/m², or 0% of their mean surface energy. The records give the forms so found, but a film with no such start may have missed as much."], "members": [{"member": "polar orthorhombic (Pca2₁), (011)", "note": "A film that we count as having left this phase is 0.13 J/m² lower in r²SCAN+rVV10. Its faces have over 11 μC/cm² of uncancelled charge. Any faces with which it leaves its phase are passed over, so its faces needn't be those that it has at other thicknesses.", "r²SCAN+rVV10": 64.0}, {"member": "polar orthorhombic (Pca2₁), (101)", "note": "A film that we count as having left this phase is 0.03 J/m² lower in r²SCAN+rVV10. Its faces have over 11 μC/cm² of uncancelled charge.", "r²SCAN+rVV10": 52.0}, {"member": "polar orthorhombic (Pca2₁), (110)", "note": "Its cut leaves two unlike faces.", "r²SCAN+rVV10": 99.0}]}]}